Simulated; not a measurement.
{"material": "amorphous SiO₂/largely crystalline HfO₂ with an oxide layer of 50% Dy and 50% Nd", "family": "dipole layers between amorphous silica and largely crystalline hafnia", "design": {"dopant": "Dy", "codopant": "Nd", "share": 50}, "added_cations_1e14_per_cm2": {"Dy": 3.63, "Nd": 3.63}, "method": "Learned potentials made this structure. NEP89 quenched the two films, and PET-MAD relaxed them, and then, with every mass set to 25 u, melted the middle of the stack at 5000 K, held it at 3200 K for 4.5 ps, cooled it to 1400 K in 9 ps and then to 100 K, and relaxed it. r²SCAN in our DFT code at 500 eV (PAW, Γ point, dipole correction) then relaxed it for up to 12 steps, towards 0.12 eV/Å. Atoms tagged 0 stayed where the potentials put them, and those tagged 2 moved as one body. The undoped stacks' and crystalline oxides' values were calculated beforehand in our DFT code, with the same PAW files. A threshold shift is the vacuum step of a blank, which is the same stack with a layer of HfO₂, less this stack's. The learned potential is poor for open 4f shells, so it melted Y in place of Dy, and only the DFT relaxation tells the two apart. There Dy is trivalent, with its 4f electrons held in the core, so their levels are left out of the gap. The learned potential is poor for open 4f shells, so it melted La in place of Nd, and only the DFT relaxation tells the two apart. There Nd is trivalent, with its 4f electrons held in the core, so their levels are left out of the gap.", "check_against_measurements": "This method missed its check: for six elements, differences between mean shifts were 0.32 V off, where 0.25 was allowed and predicting no change gives 0.44. That supports a large change's direction, and not its size. The other quantities are unchecked. Measured with Dy alone, in other stacks: about −0.25 V from a 1 nm cap, of which an unknown share reached the interface (Van Elshocht et al., Journal of Vacuum Science and Technology B 27, 209, 2009). No measured shift was compared for Nd.", "limits": "There is no silicon channel, gate metal or fixed charge, and the layer was put at the interface by hand. The potentials have no explicit long-range electrostatics. PET-MAD's energies favour large dipoles more than r²SCAN's do, so it probably exaggerates differences between layers. The slab's free faces can set its gap. The melt's height is fixed by an assumed volume for each oxide, which the added thickness mostly repeats.", "note": "This is one small glass. Its step scatters from glass to glass by 0.6 to 1.2 V, depending on the layer, so only the mean of many is a prediction. A state's shares are as our DFT code divides it among the atoms, and another division would give other shares.", "caution": "Some of these results are doubtful; see the notes after them.", "zero_of_the_shifts": "The blank only adds HfO₂ to HfO₂, which should shift nothing, yet its vacuum step lies 0.26 ± 0.05 V from that of the stack with no layer, for an unknown cause. So the zero of these shifts is unsure by about that much, and those from the blank were mostly more negative than the measured ones.", "threshold_shift_of_all_cells_V": {"mean": -0.592, "standard_error": 0.069, "cells": 128, "mean_from_the_stack_with_no_layer": -0.327}, "r2SCAN": {"vacuum_step_hafnia_less_silica_eV": -0.744, "slab_gap_eV": 3.991, "highest_filled_state_shares": {"Si": 0.0, "O": 0.96, "Hf": 0.04, "Nd": 0.0, "Dy": 0.0}, "lowest_empty_state_shares": {"Si": 0.01, "O": 0.53, "Hf": 0.3, "Nd": 0.13, "Dy": 0.03}, "threshold_shift_V": -0.218, "largest_force_left_eV_per_angstrom": 0.093, "dopants": {"Dy": {"effective_coordination_number": 5.31, "oxygen_bond_angstrom": 2.249, "share_of_its_oxygens_on_Si": 0.53, "share_of_its_oxygens_on_Hf": 0.35}, "Nd": {"effective_coordination_number": 5.39, "oxygen_bond_angstrom": 2.399, "share_of_its_oxygens_on_Si": 0.57, "share_of_its_oxygens_on_Hf": 0.48}}, "Si_O_Si_bridges": 41, "oxygens_on_one_Si": 15, "O_O_bonds": 0}, "structure_from_the_learned_potentials": {"cell_angstrom": [10.5, 10.5, 29.0], "elements": "Si O Si O O Si Si O Si O O O O Si O Si O O O O Si O Si O O Si Si Si O O O O Si O O Si O O O Si O O O Si O Si O O O O O O O Si Si O O O O O O O Si Si Si O Si O O Si O O Hf Hf Hf Hf Hf O O O Hf Hf O Hf Hf O O O O O O Hf O O O O O O Hf Hf O Hf O O O O O O Hf O O O Hf O Hf O Hf Hf O O O O O Hf O Hf O O O O O Hf Hf O Hf Hf O O O O O O O O Nd O O O O Nd O Dy O O O O Nd Dy Nd O Dy Dy O O", "tags": "11110010100100000000010111100001010100101010001010110011000111111111001122212222211122112112121211111212111212122212112122121212122112212111212211111111111111111111", "positions_angstrom": [[7.037, 4.763, 8.968], [6.386, 6.486, 11.65], [8.126, 5.75, 14.352], [1.916, 3.213, 11.703], [0.617, 8.298, 5.608], [5.634, 7.336, 8.289], [7.919, 6.185, 11.359], [6.863, 6.361, 8.739], [1.104, 2.019, 12.454], [8.092, 10.269, 7.685], [0.619, 5.64, 5.744], [4.975, 7.954, 9.62], [3.835, 1.949, 5.118], [0.667, 4.243, 6.574], [4.625, 6.351, 7.463], [8.202, 0.136, 6.09], [4.425, 3.103, 7.36], [7.179, 9.641, 5.278], [0.771, 4.534, 8.173], [8.822, 2.155, 8.319], [4.677, 1.736, 8.198], [8.12, 4.909, 10.265], [8.435, 2.931, 6.952], [2.447, 8.662, 9.362], [9.125, 9.762, 12.262], [0.06, 8.432, 17.1], [3.18, 0.892, 10.961], [1.352, 7.004, 6.204], [7.817, 1.752, 5.967], [5.42, 7.312, 5.117], [9.778, 3.491, 6.252], [10.461, 9.264, 10.074], [3.579, 0.453, 5.761], [7.485, 1.37, 12.62], [2.006, 3.444, 6.142], [3.671, 8.497, 10.367], [9.753, 10.49, 5.61], [1.272, 7.04, 7.838], [3.18, 7.436, 11.546], [5.799, 8.831, 5.683], [4.288, 1.844, 11.925], [2.869, 7.014, 5.656], [4.624, 4.529, 12.346], [7.788, 0.97, 8.733], [6.238, 1.427, 8.522], [0.658, 9.84, 6.106], [5.874, 3.957, 9.758], [2.009, 0.063, 5.551], [1.916, 5.816, 13.111], [0.725, 9.852, 7.715], [8.136, 0.656, 10.27], [8.353, 5.334, 12.735], [3.978, 0.544, 7.339], [3.627, 3.347, 5.964], [1.628, 6.767, 11.855], [1.901, 0.586, 9.847], [5.976, 8.555, 7.276], [4.214, 4.76, 5.365], [7.401, 4.099, 7.475], [4.06, 7.471, 16.964], [2.08, 0.716, 12.267], [3.877, 1.841, 9.595], [9.908, 8.603, 11.43], [1.5, 5.824, 8.927], [8.744, 0.773, 11.792], [7.687, 5.548, 17.741], [1.249, 9.763, 9.23], [0.632, 7.984, 12.299], [4.566, 9.791, 5.2], [4.319, 6.324, 5.86], [8.852, 7.44, 11.063], [3.001, 5.412, 9.216], [6.852, 4.353, 22.352], [9.44, 2.6, 23.45], [4.189, 9.602, 23.443], [2.524, 3.794, 18.471], [9.442, 9.6, 23.448], [8.293, 0.854, 23.876], [5.443, 6.101, 21.867], [2.722, 6.102, 22.063], [1.606, 4.353, 22.354], [2.629, 8.068, 18.29], [9.389, 7.492, 20.002], [10.138, 2.805, 19.83], [9.439, 6.099, 23.449], [5.484, 4.356, 23.826], [3.681, 0.275, 16.379], [8.206, 9.988, 18.896], [0.233, 7.855, 23.816], [4.046, 9.933, 11.058], [9.495, 6.405, 14.831], [1.606, 7.854, 22.346], [1.176, 2.426, 14.054], [8.292, 4.353, 23.878], [4.251, 2.896, 18.793], [0.232, 4.348, 23.824], [4.017, 5.382, 14.883], [10.448, 0.886, 20.148], [4.868, 9.2, 16.208], [4.656, 2.002, 16.649], [6.028, 0.917, 17.9], [6.855, 7.848, 22.348], [4.687, 8.69, 14.273], [2.719, 2.605, 22.066], [6.532, 0.863, 20.315], [4.07, 9.256, 18.905], [9.368, 9.221, 16.388], [0.194, 2.595, 21.868], [6.286, 2.6, 19.347], [7.974, 6.099, 22.056], [6.436, 8.824, 17.464], [5.44, 2.611, 21.867], [6.856, 0.853, 22.348], [2.719, 9.604, 22.055], [9.819, 9.536, 19.909], [5.482, 0.854, 23.815], [8.346, 3.661, 16.902], [6.021, 9.564, 19.399], [8.293, 7.846, 23.876], [2.241, 5.814, 18.206], [7.968, 2.605, 22.061], [3.042, 7.857, 23.873], [10.306, 4.046, 16.431], [4.19, 2.604, 23.453], [0.649, 9.332, 18.368], [1.603, 0.853, 22.349], [0.984, 2.515, 18.347], [3.042, 0.851, 23.874], [8.34, 2.683, 18.822], [0.191, 9.604, 21.862], [5.483, 7.853, 23.819], [7.812, 10.452, 16.893], [7.809, 6.094, 19.64], [3.042, 4.356, 23.883], [4.191, 6.104, 23.452], [0.466, 6.165, 19.618], [5.442, 9.599, 21.86], [6.711, 7.8, 20.152], [6.229, 3.369, 17.205], [6.724, 4.437, 20.193], [0.198, 6.098, 21.869], [1.395, 4.266, 20.184], [0.233, 0.848, 23.822], [7.965, 9.6, 22.066], [1.056, 5.951, 15.518], [10.054, 1.736, 11.963], [1.72, 7.702, 20.134], [0.96, 6.222, 10.446], [10.382, 6.905, 17.677], [6.661, 3.544, 12.058], [7.732, 4.32, 15.064], [3.287, 3.592, 13.815], [6.431, 10.458, 15.426], [2.823, 3.178, 16.494], [1.516, 8.224, 16.358], [4.882, 2.321, 14.682], [5.391, 0.31, 13.357], [4.814, 6.672, 13.221], [5.596, 5.702, 16.49], [9.439, 4.835, 19.772], [3.676, 3.894, 10.451], [0.638, 2.084, 16.171], [6.718, 6.568, 14.539], [8.905, 1.663, 16.401]]}, "structure_after_r2SCAN": {"cell_angstrom": [10.5, 10.5, 29.0], "elements": "Si O Si O O Si Si O Si O O O O Si O Si O O O O Si O Si O O Si Si Si O O O O Si O O Si O O O Si O O O Si O Si O O O O O O O Si Si O O O O O O O Si Si Si O Si O O Si O O Hf Hf Hf Hf Hf O O O Hf Hf O Hf Hf O O O O O O Hf O O O O O O Hf Hf O Hf O O O O O O Hf O O O Hf O Hf O Hf Hf O O O O O Hf O Hf O O O O O Hf Hf O Hf Hf O O O O O O O O Nd O O O O Nd O Dy O O O O Nd Dy Nd O Dy Dy O O", "tags": "11110010100100000000010111100001010100101010001010110011000111111111001122212222211122112112121211111212111212122212112122121212122112212111212211111111111111111111", "positions_angstrom": [[7.087, 4.765, 8.97], [6.398, 6.379, 11.589], [8.193, 5.709, 14.257], [1.918, 3.176, 11.432], [0.617, 8.298, 5.608], [5.634, 7.336, 8.289], [7.954, 6.22, 11.283], [6.863, 6.361, 8.739], [1.036, 2.106, 12.261], [8.092, 10.269, 7.685], [0.619, 5.64, 5.744], [4.983, 7.974, 9.62], [3.835, 1.949, 5.118], [0.667, 4.243, 6.574], [4.625, 6.351, 7.463], [8.202, 0.136, 6.09], [4.425, 3.103, 7.36], [7.179, 9.641, 5.278], [0.771, 4.534, 8.173], [8.822, 2.155, 8.319], [4.677, 1.736, 8.198], [8.222, 4.957, 10.197], [8.435, 2.931, 6.952], [2.446, 8.68, 9.33], [9.193, 9.856, 12.288], [0.258, 8.233, 16.723], [3.099, 0.911, 10.945], [1.352, 7.004, 6.204], [7.817, 1.752, 5.967], [5.42, 7.312, 5.117], [9.778, 3.491, 6.252], [10.476, 9.302, 10.082], [3.579, 0.453, 5.761], [7.445, 1.421, 12.502], [2.006, 3.444, 6.142], [3.656, 8.506, 10.346], [9.753, 10.49, 5.61], [1.272, 7.04, 7.838], [3.156, 7.419, 11.487], [5.799, 8.831, 5.683], [4.15, 1.787, 11.98], [2.869, 7.014, 5.656], [4.685, 4.421, 12.272], [7.788, 0.97, 8.733], [6.238, 1.427, 8.522], [0.658, 9.84, 6.106], [5.981, 3.918, 9.79], [2.009, 0.063, 5.551], [1.942, 5.785, 13.017], [0.725, 9.852, 7.715], [8.137, 0.566, 10.235], [8.445, 5.372, 12.63], [3.978, 0.544, 7.339], [3.627, 3.347, 5.964], [1.606, 6.769, 11.806], [1.904, 0.63, 9.755], [5.976, 8.555, 7.276], [4.214, 4.76, 5.365], [7.401, 4.099, 7.475], [4.262, 7.252, 16.677], [1.903, 0.723, 12.168], [3.921, 1.83, 9.61], [9.911, 8.66, 11.437], [1.493, 5.823, 8.923], [8.733, 0.814, 11.733], [7.775, 5.367, 17.43], [1.251, 9.78, 9.217], [0.617, 7.98, 12.279], [4.566, 9.791, 5.2], [4.319, 6.324, 5.86], [8.783, 7.564, 11.05], [3.0, 5.45, 9.22], [6.945, 4.083, 22.002], [9.532, 2.33, 23.101], [4.282, 9.332, 23.094], [2.618, 3.511, 18.128], [9.534, 9.33, 23.098], [8.385, 0.584, 23.526], [5.536, 5.831, 21.518], [2.814, 5.832, 21.713], [1.698, 4.083, 22.005], [2.785, 7.851, 17.963], [9.542, 7.248, 19.664], [10.259, 2.523, 19.486], [9.531, 5.829, 23.1], [5.576, 4.086, 23.477], [3.896, 0.02, 16.01], [8.39, 9.776, 18.564], [0.325, 7.585, 23.467], [3.989, 9.945, 11.049], [9.567, 6.303, 14.762], [1.698, 7.584, 21.997], [1.151, 2.581, 13.836], [8.384, 4.083, 23.529], [4.331, 2.602, 18.488], [0.325, 4.078, 23.475], [4.026, 5.169, 14.734], [10.714, 0.614, 19.818], [5.072, 8.958, 15.839], [4.773, 1.764, 16.409], [6.188, 0.701, 17.56], [6.947, 7.578, 21.999], [4.763, 8.597, 13.902], [2.811, 2.335, 21.717], [6.649, 0.6, 19.975], [4.2, 9.043, 18.607], [9.607, 9.113, 16.046], [0.287, 2.325, 21.519], [6.39, 2.354, 19.053], [8.066, 5.829, 21.707], [6.61, 8.624, 17.156], [5.532, 2.341, 21.518], [6.948, 0.583, 21.999], [2.811, 9.334, 21.706], [10.001, 9.288, 19.537], [5.574, 0.584, 23.466], [8.406, 3.475, 16.632], [6.163, 9.318, 19.064], [8.385, 7.576, 23.526], [2.341, 5.513, 17.808], [8.061, 2.335, 21.712], [3.135, 7.587, 23.524], [10.359, 3.842, 16.2], [4.282, 2.334, 23.103], [0.862, 9.105, 18.01], [1.696, 0.583, 21.999], [1.068, 2.247, 17.977], [3.135, 0.581, 23.525], [8.454, 2.412, 18.508], [0.284, 9.334, 21.513], [5.576, 7.583, 23.47], [7.966, 10.225, 16.558], [7.947, 5.855, 19.328], [3.134, 4.086, 23.534], [4.283, 5.834, 23.103], [0.594, 5.908, 19.252], [5.534, 9.329, 21.51], [6.836, 7.545, 19.809], [6.303, 3.19, 16.969], [6.848, 4.186, 19.856], [0.291, 5.828, 21.52], [1.508, 3.985, 19.832], [0.325, 0.578, 23.473], [8.058, 9.33, 21.717], [1.158, 5.678, 15.33], [9.965, 1.876, 11.819], [1.866, 7.426, 19.78], [0.913, 6.233, 10.414], [10.538, 6.727, 17.354], [6.783, 3.647, 12.119], [7.764, 4.193, 14.788], [3.4, 3.333, 13.698], [6.633, 10.161, 15.062], [2.922, 2.879, 16.165], [1.703, 7.952, 15.993], [5.101, 2.164, 14.482], [5.458, 0.23, 13.13], [4.746, 6.543, 13.099], [5.669, 5.456, 16.272], [9.571, 4.576, 19.372], [3.759, 3.898, 10.377], [0.627, 1.876, 15.845], [6.744, 6.475, 14.461], [8.944, 1.498, 16.045]]}, "notes_on_the_results": {"known_limit": "Where our DFT code holds a lanthanide's 4f shell in the core, it uses pslibrary's PAW files with an added f projector. That projector was set by agreement with VASP, so a repeat in VASP isn't wholly independent. "}, "run_times": ["melt and quench of 2 cells with the learned potential PET-MAD, 64 runs (164 atoms): 3,372 to 6,911 s each on 4 vCPUs (AMD EPYC).", "r²SCAN relaxation in our DFT code, 128 runs (164 atoms): 130 to 1,704 s each on 16 vCPUs (AMD EPYC, Intel Xeon).", "HSE06 single point in our DFT code, 4 runs (164 atoms): 450 to 790 s each on 16 vCPUs (AMD EPYC)."]}